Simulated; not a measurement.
{"fragment": "Ir(acac)(CO)2", "formula": "IrC7H7O4", "covered_by": "acac*, 3 in the cell, or 1.6 a nm²", "abbreviations": {"acac": "acetylacetonate, C5H7O2"}, "face": "Ir(211)", "about": "Part of a network of reactions for the thermal atomic layer deposition of Ir on itself. The slab was cut from the crystal at rev-vdW-DF2's lattice (a = 3.859 Å), and is 8.5 Å thick, with its lowest 50% of atoms held. It has (111) terraces three atoms wide, between (100) steps. In rev-vdW-DF2's tests of this slab with Cl, CO and an adatom, a finer k-mesh than the energies' moved an energy of adsorption by up to 0.008 eV (0.4%), a wider cell (where the site was the same) by 0.009 eV (0.5%), and more held layers by 0.02 eV (1.2%), where the percentages are of those energies' mean size.", "method": "Plane-wave PAW DFT in our DFT code. rev-vdW-DF2 made the structures and vibrations, from starts that learned potentials proposed, and r²SCAN+rVV10, optB88-vdW and RPBE are single points on those structures. optB88-vdW is close kin to rev-vdW-DF2, so their agreement shows little. RPBE has no dispersion, so it binds large fragments too weakly, to the slab and to each other. A star marks what is adsorbed. Energies are electronic, with no zero-point energy unless they say so. PET-MAD ran with D3 dispersion. The slab is Ir120, with its lowest 60 atoms held, in a cell of 1.82 nm² by 27.5 Å, with a dipole correction. Its k-mesh is 2×2 shifted for structures and 2×2 shifted for energies, which are extrapolated from a Gaussian smearing of 0.2 eV. Each energy had a search for lower electronic states. rev-vdW-DF2's also tested for a magnet, and the other methods have spin only where it found one. In a bond or a structure the slab's atoms are marked (s) and the layer's (l), and z is from the slab's highest atom under the layer alone. Atoms count as bonded within 1.22 times the sum of their covalent radii plus 0.1 Å, and hollows of different stacking aren't told apart. Wavenumbers are with the slab held still, so by the reduced mass the stretch of a bond to one of its atoms is too low, by up to about half where that atom is much the lighter. The layer is held still too, so the stretch of a heavy atom's bond to one of its light atoms can be several times too low. The layer's copies are spectators, and whatever the equation names is added to them. Every structure has that same count, which stay whole on the slab but are arranged anew, and its energy is taken against the layer alone, as its own search arranged it, which needn't be the lowest way. What is added can squeeze the spectators into the rest of a small cell, which can cost more than on a wide face at this coverage. Only a metal atom that is added, bare or in a complex, may bond to spectators, and not if one of its ligands is their like. Any other bond to one counts as another species, and so as another step. Whether such a layer would form, or last at a process's temperature, isn't tested here.", "the_layer_alone_in_rev-vdW-DF2": {"copies_by_their_bonds": {"C to 1 Ir (×2); O to 1 Ir (×2)": 2, "C to 1 Ir (×3); O to 1 Ir (×2)": 1}}, "known_errors": ["Against 9 binding energies of H, O and small molecules on Ru, Rh and Ir, derived from measurements, the mean absolute error was 0.33 eV (29% of the mean size) in rev-vdW-DF2, 0.49 (43%) in r²SCAN+rVV10, 0.33 (29%) in optB88-vdW and 0.29 (25%) in RPBE. In rev-vdW-DF2, all of them were too strong. RPBE's error is mostly that of NH₃ and two alkanes, which it binds too weakly or not at all. In rev-vdW-DF2, 7 differences between them of over 0.2 eV (0.61 on average) were 25% off, and 100% had the right sign. So rev-vdW-DF2 missed our pass mark (0.2 eV and 25%, with differences under 50% off and 85% right in sign). Trends between faces are barely tested. No measured case had a halogen, a precursor or a large ligand, or was on Mo or a compound.", "In all 26 whole reactions that were checked against tabulated enthalpies (of metal halides, carbonyls and RuO₄), all four methods put the way from the gaseous precursor to the film too far uphill, by a mean 1.6 to 1.9 eV a molecule (47% to 57% of the mean size). Their spread doesn't show this error, and how it's shared among the steps is unknown.", "That check is of clean faces. Among spectators only two values were checked, water's binding among O on Ru and CO's barrier to burning among O on Rh (with 0.44 of a layer, against the measured 0.5), and the mean absolute error was 0.18 eV (20% of the mean size) in rev-vdW-DF2, 0.33 (37%) in r²SCAN+rVV10, 0.18 (21%) in optB88-vdW and 0.27 (30%) in RPBE. These are too few for a pass.", "A lower arrangement may exist. A fragment that is no step's reactant has seldom had such a start.", "Of 161 random states and tops on covered faces, a search twice as long from another seed found one lower by over 0.1 eV for 29 (18%), by 1.12 eV at most, and only a higher one for 25. It found one for 1 of the 2 that had none.", "In 14 random cases with no spin in the narrower cells, VASP's r²SCAN+rVV10 gave the saddles' heights over their two ends within 0.008 eV of this program's on average (1.0% of their mean size), and 0.04 eV at worst."], "search": "The learned potential PET-MAD relaxed 56 starts, and then 32 changes to the lowest. The starts brought the free molecule down onto the layer or into a hole in it, or took its poses from the clean face, so a lower form may lie behind a barrier. Some were set aside, as it broke up (3 starts). Another learned potential relaxed the lowest again. DFT relaxed 3 of the proposed structures.", "reaction": "Ir(acac)(CO)2(g) → Ir(acac)(CO)2*", "its_energy_eV": {"covered": {"rev-vdW-DF2": -3.42, "r²SCAN+rVV10": -4.08, "optB88-vdW": -3.47, "RPBE": -0.53, "range": "3.55 eV, 123% of their mean size (0.66 eV without RPBE)", "signs": "agree"}, "clean": {"rev-vdW-DF2": -4.36, "r²SCAN+rVV10": -5.1, "optB88-vdW": -4.24, "RPBE": -1.97}}, "rise_from_the_clean_face_eV": {"rev-vdW-DF2": 0.94, "r²SCAN+rVV10": 1.02, "optB88-vdW": 0.77, "RPBE": 1.45, "range": "0.68 eV, 65% of their mean size (0.25 eV without RPBE)", "signs": "agree"}, "entrance": "PET-MAD pressed the molecule through the layer onto the slab and lifted it off in several ways, and DFT relaxed only the highest point of the lowest one or two, with the height of its centre held and springs that keep its bonds from stretching far, which can raise it. A point whose layer then moved by over 0.8 Å is passed over, so the easiest way in may be lower. It lay 4.1 Å from the slab, and at -0.42 eV against the free molecule in rev-vdW-DF2. So no clear barrier over the gas was seen, but the potential may hide one further in. The layer moved by up to 0.4 Å in that relaxation, so a point further in may lie higher.", "in_rev-vdW-DF2": {"bonded": "Ir to 5 Ir; O to 1 Ir; C to 1 Ir (×2)", "bonded_on_the_clean_face": "Ir to 5 Ir; C to 1 Ir (×3); O to 1 Ir", "bonds_to_the_slab_Å": {"Ir1–Ir(s)": [2.64, 2.75, 2.75, 2.82, 2.82], "O7–Ir(s)": [2.12], "C8–Ir(s)": [2.21], "C16–Ir(s)": [1.95]}, "own_bonds_Å": {"C2–C6": 1.5, "C6–O7": 1.28, "C6–C8": 1.44, "C8–C10": 1.48, "C10–C11": 1.49, "Ir1–O15": 2.15, "C10–O15": 1.26, "Ir1–C16": 2.12, "C16–O17": 1.19, "Ir1–C18": 1.86, "C18–O19": 1.16}, "bader_charge_e": -0.39, "bader_charges_e": {"Ir1": 0.47, "C2": 0.01, "C6": 0.78, "O7": -1.07, "C8": -0.14, "C10": 0.81, "C11": -0.01, "O15": -1.06, "C16": 0.77, "O17": -1.12, "C18": 0.93, "O19": -1.13}, "work_function_eV": {"the_layer_alone": 4.23, "with_it": 4.33}, "wavenumbers_cm-1": "56 61 75 84 88 92 101 114 119 126 129 141 165 211 234 263 286 311 317 409 413 438 448 472 494 500 528 565 586 615 786 863 936 979 987 989 1011 1169 1216 1319 1335 1360 1380 1398 1423 1425 1446 1489 1732 1931 2909 2929 2993 3012 3036 3043 3071", "to_the_nearest_spectators_Å": ["H13–O(l) 2.37", "O17–H(l) 2.44", "O19–C(l) 2.86"], "structure_Å": "Ir1 0.00 0.00 0.86; C2 -4.97 1.59 2.94; H3 -5.89 1.84 2.38; H4 -4.85 0.50 3.01; H5 -5.07 2.01 3.96; C6 -3.78 2.23 2.29; O7 -3.90 3.43 1.86; C8 -2.52 1.52 2.15; H9 -2.50 0.55 2.65; C10 -1.26 2.26 2.36; C11 -1.19 3.68 2.83; H12 -2.10 4.01 3.35; H13 -0.29 3.83 3.45; H14 -1.06 4.34 1.95; O15 -0.16 1.66 2.22; C16 -1.36 -1.31 1.82; O17 -1.51 -1.58 2.98; C18 1.31 -0.84 1.87; O19 2.00 -1.41 2.61; Ir(s) 0.34 -1.19 -1.47; Ir(s) -0.20 1.51 -1.44; Ir(s) 2.24 0.60 -0.75; Ir(s) -2.47 1.05 -0.01; Ir(s) -1.99 -1.70 0.01; Ir(s) -3.07 3.70 -0.07; O(l) 1.54 5.31 3.29; H(l) -0.41 -3.71 2.52; C(l) 4.85 -1.62 2.68"}, "run_times": ["a search for a fragment's layers with the learned potential PET-MAD (260 atoms): 10,130 s on 16 vCPUs (AMD EPYC).", "anneals by molecular dynamics, and relaxations with a learned potential, and not DFT (162 atoms): 131 s on one shared H100.", "relaxations with a learned potential, and not DFT, 2 runs (162 to 181 atoms): 2 s each on one shared H100.", "rev-vdW-DF2 relaxation of a slab in our DFT code, 8 runs (162 to 181 atoms): 783 to 2,086 s each on 16 vCPUs (AMD EPYC, Intel Xeon).", "rev-vdW-DF2 single point on a slab in our DFT code, with a search for lower electronic states, 5 runs (162 to 181 atoms): 143 to 1,807 s each on 16 vCPUs (AMD EPYC, Intel Xeon).", "a search for a fragment's poses with the learned potential PET-MAD (139 atoms): 2,344 s on 16 vCPUs (Intel Xeon).", "a search for a fragment's poses among spectators with the learned potential PET-MAD (181 atoms): 4,509 s on 16 vCPUs (Intel Xeon).", "r²SCAN+rVV10 single point on a slab in our DFT code, with a search for lower electronic states, 4 runs (162 to 181 atoms): 323 to 674 s each on 16 vCPUs (AMD EPYC, Intel Xeon).", "optB88-vdW single point on a slab in our DFT code, with a search for lower electronic states, 4 runs (162 to 181 atoms): 121 to 516 s each on 16 vCPUs (AMD EPYC, Intel Xeon).", "RPBE single point on a slab in our DFT code, with a search for lower electronic states, 4 runs (162 to 181 atoms): 88 to 182 s each on 16 vCPUs (AMD EPYC, Intel Xeon).", "rev-vdW-DF2 force constants of an adsorbate by finite differences in our DFT code, 4 runs (181 atoms): 1,213 to 3,192 s each on 16 vCPUs (AMD EPYC, Intel Xeon).", "rev-vdW-DF2 relaxation with a molecule's height held in our DFT code, with the learned potential PET-MAD choosing the steps, 2 runs (181 atoms): 2,145 to 2,737 s each on 16 vCPUs (AMD EPYC, Intel Xeon).", "a run of our DFT code that needed more memory, 2 runs (162 to 181 atoms): 1,690 to 2,691 s each on 16 vCPUs (AMD EPYC, Intel Xeon).", "rev-vdW-DF2 single point on a slab in our DFT code, with a search for lower electronic states, 2 runs (162 to 181 atoms): 395 to 541 s each on 32 vCPUs (AMD EPYC, Intel Xeon)."]}